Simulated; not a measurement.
{"step": "Co(tmeda)Cl2* → CoCl2* + tmeda*", "abbreviations": {"tmeda": "tetramethylethylenediamine, C6H16N2"}, "face": "CoSi₂(110)", "about": "Part of a network of reactions for the thermal atomic layer deposition of CoSi2 on itself. The slab was cut from the crystal at rev-vdW-DF2's lattice (a = 5.349 Å), and is 7.6 Å thick, with its lowest 60% of atoms held and Co and Si outermost. In rev-vdW-DF2 its surface energy is 16% above that of the lowest face that was tried, (111), at chemical potentials midway between those of the film's equilibria with its two neighbouring solids. In rev-vdW-DF2's tests of this slab with Cl, CO and an adatom, a finer k-mesh than the energies' moved an energy of adsorption by up to 0.03 eV (1.8%), a wider cell (where the site was the same) by 0.02 eV (1.3%), and more held layers by 0.03 eV (1.8%), where the percentages are of those energies' mean size.", "method": "Plane-wave PAW DFT in our DFT code. rev-vdW-DF2 made the structures and vibrations, from starts that learned potentials proposed, and r²SCAN+rVV10, optB88-vdW and RPBE are single points on those structures. optB88-vdW is close kin to rev-vdW-DF2, so their agreement shows little, and RPBE has no dispersion, so it binds large fragments too weakly. A star marks what is adsorbed. Each fragment is alone in its cell on a clean face, where a film that grows is crowded and rough. Energies are electronic, with no zero-point energy unless they say so. The slab is Co40Si80, with its lowest 72 atoms held, in a cell of 1.62 nm² by 27.5 Å, with a dipole correction. Its k-mesh is 2×2 shifted for structures and 2×2 shifted for energies, which are extrapolated from a Gaussian smearing of 0.2 eV. Each energy had a search for lower electronic states. rev-vdW-DF2's also tested for a magnet, and the other methods have spin only where it found one. Wavenumbers are with the slab held still, so by the reduced mass the stretch of a bond to one of its atoms is too low, by up to about half where that atom is much the lighter. Reactants and products are each at their lowest found, and apart, from runs that aren't among those timed here. For a metal complex that any cycle doses, a whole silane, H2, O2, O3 and N2O, that is only among the forms in which it lands from the gas. Free molecules and solids were relaxed in rev-vdW-DF2 too, in cells and meshes of their own, and each method has one cutoff for them and the slab. Atoms count as bonded within 1.22 times the sum of their covalent radii plus 0.1 Å, and hollows of different stacking aren't told apart.", "search": "The learned potential PET-MAD began 32 scans, and refined the lowest, which it also tried at 24 other places. Another learned potential climbed from 32 copies of the lowest tops. DFT tried 4 of the lowest paths, and a lower one may exist. Moves between sites and conformers are taken to be faster than the step. One calculator jumped between all these structures, which is the likely cause of any warning on its trajectory's energy.", "known_errors": ["Against 15 barriers of small molecules on Ru, Rh, Ir and NiAl, derived from measurements (three are those of functionals that match molecular beams, one of them RPBE), the mean absolute error was 0.41 eV (46% of the mean size) in rev-vdW-DF2, 0.50 (55%) in r²SCAN+rVV10, 0.35 (39%) in optB88-vdW and 0.16 (18%) in RPBE. On average rev-vdW-DF2 put the 7 from the gas 0.56 eV (77%) too low, the 5 splittings on the surface 0.29 eV (31%) too low and the 3 recombinations 0.28 eV (22%) too high. In rev-vdW-DF2, 29 differences between them of over 0.2 eV (0.87 on average) were 58% off, and 86% had the right sign. So rev-vdW-DF2 missed our pass mark (0.2 eV and 25%, with differences under 50% off and 85% right in sign). RPBE met it. Trends between faces are barely tested. No measured case had a halogen, a precursor or a large ligand, or was on Mo or a silicide.", "In all 26 whole reactions that were checked against tabulated enthalpies (of metal halides, carbonyls and RuO₄), all four methods put the way from the gaseous precursor to the film too far uphill, by a mean 1.6 to 1.9 eV a molecule (47% to 57% of the mean size). Their spread doesn't show this error, and how it's shared among the steps is unknown.", "A random 162 steps were searched again on PET-MAD alone, about three times as hard and from another seed. In rev-vdW-DF2 its top was over 0.1 eV lower (about 14% of a typical barrier) in 24, and that much higher in 11. Only 10 of the lower ones were converged saddles that lead to the products, and those were at most 0.5 eV lower.", "As a test of the program alone, VASP made r²SCAN+rVV10 single points on the same structures for 1099 steps of smaller fragments without spin. Its barriers differed from our DFT code's by a mean 0.004 eV (0.6% of their mean size), and by at most 0.03."], "outcome": "On the lowest proposed path DFT couldn't converge this step's saddle, so the barrier is only an estimate, which may be too high or too low. The top is no stationary point: DFT relaxed it with its reacting coordinates held where PET-MAD's path was highest, and with springs on any other bond within the adsorbate that was about to part. ", "reaction_energy_eV": {"rev-vdW-DF2": -0.47, "r²SCAN+rVV10": -0.38, "optB88-vdW": -0.41, "RPBE": -0.67, "range": "0.29 eV, 60% of their mean size (0.09 eV without RPBE)", "signs": "agree"}, "in_rev-vdW-DF2": {"apart": {"Co(tmeda)Cl2*": "Co to 2 Si; Cl to 1 Co (×2)", "CoCl2*": "Co to 2 Co and 2 Si; Cl to 1 Co (×2)", "tmeda*": "N to 1 Co (×2)"}, "at_the_top": {"bonds_to_the_slab_Å": {"Co1–Si(s)": [2.26, 2.35], "Cl26–Co(s)": [2.31], "Cl27–Si(s)": [2.27], "Cl27–Co(s)": [2.51]}, "own_bonds_Å": {"Co1–N6": 2.03, "C2–N6": 1.49, "N6–C7": 1.48, "N6–C11": 1.51, "C11–C14": 1.52, "C14–N17": 1.46, "N17–C18": 1.46, "N17–C22": 1.46, "Co1–Cl26": 2.4, "Co1–Cl27": 2.52}, "bader_charge_e": -0.71, "bader_charges_e": {"Co1": 0.36, "C2": 0.29, "N6": -0.92, "C7": 0.28, "C11": 0.27, "C14": 0.35, "N17": -0.96, "C18": 0.34, "C22": 0.32, "Cl26": -0.56, "Cl27": -0.63}, "work_function_eV": {"clean": 5.1, "with_it": 4.07}, "d_band_centre_of_the_bonded_atoms_when_clean_eV": -1.16, "moment_of_the_cell_μB": 1.3, "largest_move_of_a_slab_atom_Å": 0.19, "wavenumbers_cm-1": "26 46 54 64 73 75 85 93 117 119 137 141 169 191 218 228 232 252 265 271 276 336 350 353 377 424 434 462 505 563 758 786 894 931 973 1000 1026 1031 1067 1079 1082 1112 1138 1154 1194 1205 1252 1277 1287 1348 1366 1382 1391 1407 1412 1419 1422 1425 1426 1437 1441 1443 1444 1455 1465 2828 2830 2841 2884 2893 2909 2962 2965 2973 2975 2996 3018 3020 3021 3031 3070", "structure_Å": "Co1 0.00 0.00 1.81; C2 1.32 0.15 4.40; H3 1.69 0.75 5.25; H4 0.49 -0.49 4.72; H5 2.12 -0.49 4.02; N6 0.88 1.05 3.30; C7 2.11 1.74 2.82; H8 2.80 1.00 2.37; H9 1.84 2.48 2.06; H10 2.62 2.25 3.66; C11 0.01 2.15 3.86; H12 0.67 2.84 4.42; H13 -0.39 2.71 3.00; C14 -1.09 1.70 4.80; H15 -1.52 2.61 5.26; H16 -0.66 1.11 5.62; N17 -2.11 0.90 4.14; C18 -2.71 -0.09 5.03; H19 -3.44 -0.69 4.47; H20 -3.23 0.37 5.89; H21 -1.93 -0.77 5.41; C22 -3.14 1.75 3.54; H23 -2.68 2.48 2.87; H24 -3.72 2.29 4.32; H25 -3.84 1.14 2.95; Cl26 0.82 -2.18 2.39; Cl27 -2.31 -1.02 1.78; Si(s) -0.82 1.39 0.10; Si(s) 1.30 -0.14 -0.03; Co(s) 1.19 -2.53 0.14; Co(s) -3.08 0.59 0.02; Si(s) -3.27 -1.77 -0.13"}}, "notes": ["Whatever has over nine atoms other than H is in a wider cell than the rest. Each energy is taken against its own cell's clean slab.", "Another path has a saddle in rev-vdW-DF2, at +0.65 eV from this top."], "run_times": ["a search for a fragment's poses with the learned potential PET-MAD (147 atoms): 3,874 s on 16 vCPUs (Intel Xeon).", "a search for a step's saddles with the learned potential PET-MAD (147 atoms): 5,797 s on 16 vCPUs (Intel Xeon).", "rev-vdW-DF2 search for a saddle and its ends in our DFT code, with the learned potential PET-MAD choosing the steps (147 atoms): 15,056 s on 16 vCPUs (Intel Xeon).", "rev-vdW-DF2 relaxation of a slab in our DFT code (120 atoms): 55 s on 16 vCPUs (AMD EPYC).", "rev-vdW-DF2 single point on a slab in our DFT code, with a search for lower electronic states, 3 runs (120 to 147 atoms): 70 to 1,294 s each on 16 vCPUs (AMD EPYC, Intel Xeon).", "r²SCAN+rVV10 single point on a slab in our DFT code, with a search for lower electronic states, 2 runs (120 to 147 atoms): 239 to 2,629 s each on 16 vCPUs (AMD EPYC, Intel Xeon).", "optB88-vdW single point on a slab in our DFT code, with a search for lower electronic states, 2 runs (120 to 147 atoms): 33 to 1,579 s each on 16 vCPUs (AMD EPYC, Intel Xeon).", "RPBE single point on a slab in our DFT code, with a search for lower electronic states, 2 runs (120 to 147 atoms): 49 to 1,185 s each on 16 vCPUs (AMD EPYC, Intel Xeon).", "searches for saddles and their ends with a learned potential, and not DFT (147 atoms): 13 s on one shared H100.", "rev-vdW-DF2 force constants of an adsorbate by finite differences in our DFT code, 5 runs (147 atoms): 1,430 to 2,936 s each on 16 vCPUs (AMD EPYC, Intel Xeon)."]}